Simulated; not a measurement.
{"formula": "LiRhS2", "space_group": "P-3m1", "property": "lattice thermal conductivity", "of": {"temperature_K": 600}, "method": {"name": "the phonons' Boltzmann equation with three-phonon, four-phonon and isotope scattering, and wave-like tunnelling between branches, on forces from r²SCAN", "program": "The DFT code, phono3py 4.13 and FourPhonon 1.3, with our own scripts for the force constants", "known_error": "In our test of r²SCAN near 300 K on 7 crystals with such strongly damped phonons, it was typically a factor of 1.4 from the measured value, and mostly too low."}, "notes": ["The crystal is taken as perfectly ordered, and any mixing of its elements on one kind of site, as in a solid solution, would usually lower the conductivity, and greatly if their masses differ widely.", "The conductivity is a mean over directions, for the perfect lattice as it is at 0 K, whether or not that survives to this temperature.", "The force constants were fitted to the forces in 108 randomly displaced supercells, with Born charges found by perturbation theory with r²SCAN.", "The strongest bonds set the cubic forces' share, which says little of a loosely held atom.", "The carriers' medians are weighted by the heat that each mode carries, and that of the free path needn't be the product of the other two. These medians follow whichever modes still carry the heat, so more scattering can raise them.", "The carriers' speed along a direction is only its part that way, and the figures that name no direction are of the mean.", "Branches are counted from the lowest at each wavevector.", "The phonons' mesh has 3,971 wavevectors, and a listed mode's share of the heat is that of all its equivalent wavevectors together. The modes nearest Γ also stand for the longer waves that the mesh misses, so their shares, and those of the lowest frequencies, depend on the mesh. The four-phonon rates are sampled at random, so the lifetime and share of a mode that is scattered mostly that way can be far off.", "Tunnelling between branches is in the conductivity, and is left out of the shares of the heat and of the medians.", "Wavevectors q are in the reciprocal axes of the conventional cell."], "caution": "Some of these results are doubtful; see the notes after them.", "structure": {"cell": {"a": 3.562, "c": 5.719}, "sites": [["Li", "1a", 0, 0, 0], ["Rh", "1b", 0, 0, 0.5], ["S", "2d", "1/3", "2/3", 0.286]], "relaxed_in": "r²SCAN", "starting_structure": "a calculated one, made by putting other elements into a structure from the Materials Project or the Crystallography Open Database and relaxing it with the learned potential PET-OMat"}, "values": {"conductivity_W_per_m_K": 4.5, "conductivity_by_axis_W_per_m_K": {"a": 6.3, "b": 6.3, "c": 0.9}, "isotopically_pure_conductivity_W_per_m_K": 4.5, "conductivity_in_100_nm_grains_W_per_m_K": 3.8, "conductivity_by_axis_within_one_100_nm_grain_W_per_m_K": {"a": 5.3, "b": 5.3, "c": 0.77}, "frequency_below_which_heat_is_carried_in_100_nm_grains_cm-1": {"50%": 120, "90%": 185}, "percent_of_heat_by_the_lowest_three_branches_in_100_nm_grains": 92, "lattice_thermal_diffusivity_mm2_per_s": 1.8, "isochoric_heat_capacity_MJ_per_m3_K": 2.55, "heat_carriers": {"median_free_path_nm": 12, "median_speed_km_per_s": 3.7, "median_lifetime_ps": 2.7, "percent_of_heat_capacity_that_carries_half_the_heat": 2.5}, "heat_carriers_along_the_best_direction": {"median_speed_km_per_s": 3.1, "median_lifetime_ps": 2.7, "percent_of_heat_capacity_that_carries_half_the_heat": 1.6}, "heat_carriers_along_the_worst_direction": {"median_speed_km_per_s": 1.6, "median_lifetime_ps": 3.2, "percent_of_heat_capacity_that_carries_half_the_heat": 0.42}, "frequency_below_which_heat_is_carried_cm-1": {"50%": 116, "90%": 177}, "percent_of_heat_by_frequency_cm-1": {"0 to 25": 7, "25 to 50": 9, "50 to 75": 11, "75 to 100": 15, "100 to 125": 19, "125 to 150": 14, "150 to 175": 14, "175 to 200": 4, "200 to 225": 1, "over 225": 5}, "percent_of_heat_by_branch": {"1": 14, "2": 44, "3": 36, "4": 2, "5": 1, "6": 1, "7 to 12": 3}, "modes_that_carry_the_most_heat": [{"branch": 2, "at": "q = (1/19, 0, 0)", "equivalent_wavevectors": 6, "frequency_cm-1": 20, "speed_km_per_s": 3.7, "lifetime_ps": 85, "percent_of_heat": 4.8}, {"branch": 3, "at": "q = (1/19, 0, 0)", "equivalent_wavevectors": 6, "frequency_cm-1": 35, "speed_km_per_s": 6.1, "lifetime_ps": 14, "percent_of_heat": 2.2}, {"branch": 3, "at": "q = (1/19, 1/19, 0)", "equivalent_wavevectors": 6, "frequency_cm-1": 60, "speed_km_per_s": 6.0, "lifetime_ps": 8.9, "percent_of_heat": 1.0}, {"branch": 2, "at": "q = (1/19, 1/19, 0)", "equivalent_wavevectors": 6, "frequency_cm-1": 37, "speed_km_per_s": 3.9, "lifetime_ps": 21, "percent_of_heat": 1.0}, {"branch": 3, "at": "q = (2/19, 1/19, 0)", "equivalent_wavevectors": 12, "frequency_cm-1": 91, "speed_km_per_s": 5.9, "lifetime_ps": 5.5, "percent_of_heat": 1.0}, {"branch": 3, "at": "q = (2/19, 0, 0)", "equivalent_wavevectors": 6, "frequency_cm-1": 69, "speed_km_per_s": 6.0, "lifetime_ps": 8.8, "percent_of_heat": 0.9}, {"branch": 3, "at": "q = (1/19, 1/19, 1/11)", "equivalent_wavevectors": 12, "frequency_cm-1": 62, "speed_km_per_s": 5.7, "lifetime_ps": 4.6, "percent_of_heat": 0.9}, {"branch": 2, "at": "q = (2/19, 0, 0)", "equivalent_wavevectors": 6, "frequency_cm-1": 41, "speed_km_per_s": 3.7, "lifetime_ps": 18, "percent_of_heat": 0.7}], "heat_capacity_weighted_anharmonic_linewidth_percent_of_frequency": 6.8, "that_linewidth_without_four_phonon_scattering_percent": 2.9, "cubic_forces_at_classical_thermal_displacements_percent_of_harmonic": 24, "four_phonon_percent_of_heat_carrying_phonons_scattering": 21, "tunnelling_percent_of_conductivity": 5}, "ground_state": {"method": "r²SCAN", "program": "dft", "energy_above_hull_meV_per_atom": 0, "magnetic_order": "none"}, "notes_on_the_results": {"notes": ["The conductivity would be 36% higher without four-phonon scattering, and 1% higher in the relaxation-time approximation.", "Our own correction for the longest sound waves, which phono3py's mesh samples poorly, gives 5% of the conductivity.", "The grains' walls are taken to scatter every phonon. The conductivity in grains includes 0.24 W/(m K) of tunnelling, which was calculated again with the walls' scattering added to the modes' widths. The values by axis within one grain include tunnelling.", "Tunnelling isn't calculated again for the mean values without four-phonon scattering and with one isotope of each element, but is held at 0.24 W/(m K).", "By the fitted force constants, the lowest optical mode at Γ is 178 cm⁻¹, moving the atoms mostly perpendicular to c, with 91% of its kinetic energy on Li; and the lowest mode of the waves that double the cell, at A, is 48 cm⁻¹, moving the atoms mostly perpendicular to c, with 68% of its kinetic energy on Rh and 32% on S. A mode can be low because its atoms are heavy, so these shares needn't show which atom is held most loosely.", "At 600 K its phonons are strongly damped. Heat then also shifts their frequencies, which is left out, and can change the value by a third or more.", "A separate calculation of its harmonic spectrum, by frozen waves, found no imaginary mode at its own wavevectors.", "The remaining notes are on the crystal's structure and ground state.", "At its size, the gap in r²SCAN is typically 20 to 40% too narrow, by our tests, and can be under half the real one."]}, "run_times": {"this_property": ["Drawing of randomly displaced supercells: 1 s on 4 vCPUs (AMD EPYC).", "r²SCAN single point, 105 runs: from 4 s (16 atoms, 20 k-points) to 57 s (28 atoms, 20 k-points) on 4 vCPUs, summing to 23 min.", "r²SCAN single point, 7 runs (32 atoms): from 4 s (18 k-points) to 8 s (36 k-points) on 16 vCPUs, summing to 34 s.", "r²SCAN DFPT permittivity and Born charges with their ground state (4 atoms, 450 k-points, further k-points of its own for the field's response): 13 s on 4 vCPUs (Intel Xeon 6975P-C).", "phono3py and FourPhonon, phonon Boltzmann transport with three-phonon scattering and randomly sampled four-phonon processes, after a fit of force constants to given forces (4 atoms, 3,971 three-phonon q-points): 3.7 min on 16 vCPUs (AMD EPYC).", "Together these used 2.7 vCPU-hours."]}}